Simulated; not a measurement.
{"formula": "SrMg2Pd2", "space_group": "I4/mmm", "property": "electric field gradients and quadrupole couplings", "method": {"name": "r²SCAN", "program": "our DFT code", "known_error": "In our tests on 74 crystals, 83 quadrupole couplings of various elements lay typically 10% from the measured ones, and within 25% four times in five, though small ones can be far off."}, "notes": ["The gradients are for atoms at rest. Vzz is the tensor's principal value of largest size. A coupling is the size of eQVzz/h, for the isotope's tabulated quadrupole moment Q (Stone, IAEA, INDC(NDS)-0833, 2021). A site's number counts its element's sites in the structure's order."], "caution": "Some of these results are doubtful; see the notes after them.", "structure": {"cell": {"a": 4.565, "c": 21.53}, "sites": [["Sr", "4e", 0, 0, 0.134], ["Mg", "4c", 0, 0.5, 0], ["Mg", "4e", 0, 0, 0.3088], ["Pd", "4d", 0, 0.5, 0.25], ["Pd", "4e", 0, 0, 0.4334]], "relaxed_in": "r²SCAN", "starting_structure": "a calculated one from the Alexandria database"}, "values": {"sites": {"Sr": {"Vzz_1e21_V_per_m2": -0.18, "asymmetry": 0.0, "isotope": "87Sr", "quadrupole_coupling_size_MHz": 1.34, "highest_NQR_line_MHz": 0.224}, "Mg1": {"Vzz_1e21_V_per_m2": -2.31, "asymmetry": 0.5, "Vzz_axis": "at right angles to c", "isotope": "25Mg", "quadrupole_coupling_size_MHz": 11.1, "highest_NQR_line_MHz": 3.19}, "Mg2": {"Vzz_1e21_V_per_m2": -0.9, "asymmetry": 0.0, "Vzz_axis": "along c (towards a neighbouring Pd)", "isotope": "25Mg", "quadrupole_coupling_size_MHz": 4.31, "highest_NQR_line_MHz": 1.29}, "Pd1": {"Vzz_1e21_V_per_m2": 6.74, "asymmetry": 0.0, "isotope": "105Pd", "quadrupole_coupling_size_MHz": 108, "highest_NQR_line_MHz": 32.3}, "Pd2": {"Vzz_1e21_V_per_m2": -6.65, "asymmetry": 0.0, "isotope": "105Pd", "quadrupole_coupling_size_MHz": 106, "highest_NQR_line_MHz": 31.8}}}, "ground_state": {"method": "r²SCAN", "program": "our DFT code", "energy_above_hull_meV_per_atom": 73, "magnetic_order": "none"}, "notes_on_the_results": {"notes": ["The gradient at Pd1 and Pd2 is what is left of large parts that cancel. In our repeats of gradients over 0.3 × 10²¹ V/m² that passed our other checks, our DFT code's and VASP's sizes differed by over a quarter at 3 of 36 sites of Pd and 12 of 55 of Pt.", "At Sr, Pd1 and Pd2, a coarser mesh of k-points may change the gradient by up to a quarter, or by 0.04 × 10²¹ V/m² where it is small."]}, "run_times": {"this_property": ["Our DFT code, r²SCAN single point with electric field gradients (10 atoms, 1,944 k-points): 8 s on 16 vCPUs (AMD EPYC).", "Our DFT code, r²SCAN single point with electric field gradients (10 atoms, 800 k-points): 40 s on 4 vCPUs (Intel Xeon).", "Together these used 4.8 vCPU-minutes."]}}